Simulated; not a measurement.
{"formula": "MgPd2In", "space_group": "Cmcm", "property": "optical response and colour of a metal", "method": {"name": "r²SCAN", "program": "dft", "known_error": "In our tests on 21 metals, its reflectance near 633 nm missed the measured one by 4 percentage points in the median, but by 19 to 28 in copper, TiN and AuAl₂, and in an earlier test by 38 in VN."}, "notes": ["The spectrum is that of independent particles, without local fields or spin–orbit coupling. The free electrons' damping isn't calculated, but taken as 0.1 eV. The transitions between bands are smeared by 0.1 eV, and their lifetimes, which would smooth peaks and dips, are left out.", "A reflectance is a flat surface's at normal incidence, and the colour is that of its mirror reflection in daylight. They and ε are means over polarisations. The film is free-standing and has that mean ε, and the sunlight is AM1.5G. The sphere is far smaller than the wavelength, and a value for a range is a mean over photon energy. The dip is the lowest clear local minimum from 390 to 750 nm, and its place is only rough.", "The lowest plasmon is taken as the first energy at which ε₁ rises through zero with an ε₂ under 2, or under 5 if that zero is sharp. The strongest peak of energy loss can lie far higher. Over 8 eV ε₁ often grazes zero, so the plasmon can be many eV wide, and another zero could have counted. Its energy hasn't been tested against measurement."], "values": {"unscreened_plasma_energy_of_free_electrons_eV": 7.04, "least_unscreened_plasma_energy_over_polarisations_eV": 6.91, "polarisation_of_plasmon_and_onset": "none, as they are those of the mean ε", "lowest_plasmon_eV": 11.77, "interband_onset_eV": null, "reflectance_percent": {"450 nm": 36, "550 nm": 56, "633 nm": 75, "650 nm": 78}, "permittivity_at_633_nm": {"ε1": -8.2, "ε2": 4.4}, "dip_in_reflectance": {"wavelength_nm": 410, "reflectance_percent": 33}, "interband_ε2": {"0.5 eV": 58, "0.75 eV": 21, "1 eV": 8.6, "1.25 eV": 4.6, "1.5 eV": 3.0, "2 eV": 3.9, "3 eV": 6.3, "5 eV": 5.5}, "plasmonic_quality_−ε1/ε2_at_633_nm": 1.9, "colour_CIELAB": {"L*": 80, "a*": 8, "b*": 23, "C*": 25}, "sunlight_absorbed_by_an_opaque_piece_percent": 26, "daylight_through_a_10_nm_film_percent": 57, "width_of_hyperbolic_range_eV": 0.0, "absorption_of_a_small_sphere_in_water_um2_per_um3": {"400 to 700 nm": 36, "700 to 1350 nm": 2.0}, "mean_interband_ε2_from_800_to_2500_nm": 15}, "structure": {"cell": {"a": 6.324, "b": 9.149, "c": 4.594}, "sites": [["Mg", "4c", 0, 0.1263, 0.25], ["Pd", "8g", 0.2488, 0.8806, 0.25], ["In", "4c", 0, 0.6322, 0.25]], "relaxed_in": "r²SCAN", "starting_structure": "a calculated one from the Alexandria database"}, "ground_state": {"method": "r²SCAN", "program": "dft", "energy_above_hull_meV_per_atom": 13, "magnetic_order": "none"}, "notes_on_the_results": {"notes": ["The free electrons' plasma energy is 7.04 eV (6.9 along a, 7.0 along b and 7.2 along c). The mean ε₁ first rises through zero at 2.85 eV, but with an ε₂ of 6.2 that is too damped to count as a plasmon. The lowest zero that is sharp, or has little loss, is the plasmon at 11.77 eV.", "Up to 8 eV, the mean ε₂ of the transitions between bands has a local peak of 8.2 at 3.5 eV. It is already over 1 at 0.3 eV, the lowest energy that is looked at, so no onset is given. A clear window, in which it stays under 1 just above the plasmon, is looked for only where the plasmon lies under 5 eV.", "Between 0.5 and 5 eV, a small sphere of it in water absorbs with its most prominent peak at 2.33 eV, where its cross-section for each volume is 51 μm² per μm³ and ε is −2.9 + 4.7i for the polarisation that absorbs most. By 5 eV that cross-section has risen further, to 81. The sphere's plasmon needs ε₁ near −3.5 and a small ε₂.", "From 3.34 eV to 4.16 eV, ε₁ is negative for one polarisation and positive for another, and that is the widest of several such stretches. But to count as hyperbolic it has to be larger in size than ε₂ in both, and no such range is 0.05 eV wide. Within that stretch it comes nearest at 3.60 eV, where ε is 1.3 + 8.4i along a, −1.1 + 7.9i along b and 0.27 + 8.2i along c.", "The remaining notes are on the crystal's structure and ground state.", "The crystal lies 13 meV per atom above another structure of this formula, one from the Materials Project in space group Fm-3m."]}, "run_times": {"this_property": ["r²SCAN single point with independent-particle optics (8 atoms, 504 k-points, 252-point k-mesh for the optics, 121 bands, k·p interpolation between the k-points): 1.9 min on 4 vCPUs (Intel Xeon)."]}}